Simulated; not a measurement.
{"formula": "YNbON2", "space_group": "Pmc2_1", "property": "spin–orbit splittings at the band edges", "method": {"name": "r²SCAN with spin–orbit coupling", "program": "dft", "known_error": "In our tests on 11 semiconductors with no atom heavier than tellurium, r²SCAN's split-off energies were typically 5% under the measured ones (in Carrier and Wei, arXiv:cond-mat/0403409), while its gaps are usually too narrow, and its spin splittings have had only one test against measurement (Sakano et al., arXiv:1205.3005)."}, "notes": ["The bands, and so the gap, were made self-consistent with spin–orbit coupling, with no atom moved.", "Coordinates of k are in the reciprocal axes of the conventional cell.", "The remaining notes are on the crystal's structure and ground state.", "The gap in r²SCAN is typically 20 to 30% too narrow, by our tests."], "values": {"r²SCAN_gap_without_the_coupling_eV": 1.57, "r²SCAN_gap_with_the_coupling_eV": 1.57, "valence_top_at": "near k = (0.5, 0.04, 0.29)", "conduction_bottom_at": "Γ", "valence_spin_splitting_meV": 2, "conduction_spin_splitting_meV": 0, "conduction_spin_splitting_coefficient_α_eV_Å": 0.12}, "structure": {"cell": {"a": 7.824, "b": 5.518, "c": 5.754}, "sites": [["Y", "2a", 0, 0.249, 0], ["Y", "2b", 0.5, 0.2462, 0.1133], ["Nb", "4c", 0.2568, 0.2656, 0.5707], ["O", "4c", 0.2012, 0.0611, 0.2219], ["N", "2a", 0, 0.3372, 0.5737], ["N", "2b", 0.5, 0.1468, 0.5034], ["N", "4c", 0.2996, 0.4402, 0.8547]], "relaxed_in": "r²SCAN", "starting_structure": "a calculated one from the Open Quantum Materials Database"}, "ground_state": {"method": "r²SCAN", "program": "dft", "energy_above_hull_meV_per_atom": 59, "magnetic_order": "none"}, "notes_on_the_results": {"notes": ["Without the coupling, neither edge is a threefold level that lies clear of the other bands, so no split-off energy is given.", "Spins at the valence edge: the band's two branches lie 2.3 meV apart. The edge is a valley away from the k-points at which time reversal makes them meet, so it has no linear coefficient.", "Spins at the conduction edge: the band's two branches lie within 1 meV of each other. Near Γ they part by 2αk, with a linear coefficient α of 0.12 eV Å along [1 0 0] and next to nothing across it. The spins keep mostly to one axis, along [0 1 0]. Their component along it makes up 100% of their squared length, with each direction of k weighted by its splitting squared. Rashba's pattern makes up 47% of the spins' squared length, with the same weights."]}, "run_times": {"this_property": ["r²SCAN+SOC single point with band energies (20 atoms, 36 k-points, with a search for the band edges over many further k-points): 99 s on 16 vCPUs (Intel Xeon)."]}}